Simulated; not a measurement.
{"step": "AlO* → Al* + O*", "face": "W(110)", "about": "Part of a network of reactions for the thermal atomic layer deposition of W on itself. The slab was cut from the crystal at rev-vdW-DF2's lattice (a = 3.172 Å), and is 6.7 Å thick, with its lowest 50% of atoms held. In rev-vdW-DF2's tests of this slab with Cl, CO and an adatom, a finer k-mesh than the energies' moved an energy of adsorption by up to 0.04 eV (2.1%), a wider cell (where the site was the same) by 0.010 eV (0.5%), and more held layers by 0.02 eV (0.8%), where the percentages are of those energies' mean size.", "method": "Plane-wave PAW DFT in our DFT code. rev-vdW-DF2 made the structures and vibrations, from starts that learned potentials proposed, and r²SCAN+rVV10, optB88-vdW and RPBE are single points on those structures. optB88-vdW is close kin to rev-vdW-DF2, so their agreement shows little, and RPBE has no dispersion, so it binds large fragments too weakly. A star marks what is adsorbed. Each fragment is alone in its cell on a clean face, where a film that grows is crowded and rough. Energies are electronic, with no zero-point energy unless they say so. The slab is W64, with its lowest 32 atoms held, in a cell of 1.14 nm² by 22.5 Å, with a dipole correction. Its k-mesh is 3×3 for structures and 3×3 for energies, which are extrapolated from a Gaussian smearing of 0.2 eV. Each energy had a search for lower electronic states. rev-vdW-DF2's also tested for a magnet, and the other methods have spin only where it found one. Wavenumbers are with the slab held still, so by the reduced mass the stretch of a bond to one of its atoms is too low, by up to about half where that atom is much the lighter. Reactants and products are each at their lowest found, and apart, from runs that aren't among those timed here. Atoms count as bonded within 1.22 times the sum of their covalent radii plus 0.1 Å, and hollows of different stacking aren't told apart.", "search": "The learned potential PET-MAD began 18 scans and 40 guesses with the bonds half made, and refined the lowest, which it also tried at 24 other places. Another learned potential climbed from 32 copies of the lowest tops. DFT tried 3 of the lowest paths, and a lower one may exist. Moves between sites and conformers are taken to be faster than the step. One calculator jumped between all these structures, which is the likely cause of any warning on its trajectory's energy.", "known_errors": ["Against 15 barriers of small molecules on Ru, Rh, Ir and NiAl, derived from measurements (three are those of functionals that match molecular beams, one of them RPBE), the mean absolute error was 0.41 eV (46% of the mean size) in rev-vdW-DF2, 0.50 (55%) in r²SCAN+rVV10, 0.35 (39%) in optB88-vdW and 0.16 (18%) in RPBE. On average rev-vdW-DF2 put the 7 from the gas 0.56 eV (77%) too low, the 5 splittings on the surface 0.29 eV (31%) too low and the 3 recombinations 0.28 eV (22%) too high. In rev-vdW-DF2, 29 differences between them of over 0.2 eV (0.87 on average) were 58% off, and 86% had the right sign. So rev-vdW-DF2 missed our pass mark (0.2 eV and 25%, with differences under 50% off and 85% right in sign). RPBE met it. Trends between faces are barely tested. No measured case had a halogen, a precursor or a large ligand, or was on Mo or a silicide.", "In all 26 whole reactions that were checked against tabulated enthalpies (of metal halides, carbonyls and RuO₄), all four methods put the way from the gaseous precursor to the film too far uphill, by a mean 1.6 to 1.9 eV a molecule (47% to 57% of the mean size). Their spread doesn't show this error, and how it's shared among the steps is unknown.", "A random 162 steps were searched again on PET-MAD alone, about three times as hard and from another seed. In rev-vdW-DF2 its top was over 0.1 eV lower (about 14% of a typical barrier) in 24, and that much higher in 11. Only 10 of the lower ones were converged saddles that lead to the products, and those were at most 0.5 eV lower.", "As a test of the program alone, VASP made r²SCAN+rVV10 single points on the same structures for 1099 steps of smaller fragments without spin. Its barriers differed from our DFT code's by a mean 0.004 eV (0.6% of their mean size), and by at most 0.03."], "outcome": "The top is a saddle that was converged on DFT's forces, with a negative curvature along its mode. DFT relaxations from its two sides gave the structures before and after it. Those could stop at 0.05 eV/Å, so either may be a shelf and no true minimum.", "top_above_the_reactants_eV": {"rev-vdW-DF2": 0.07, "r²SCAN+rVV10": 0.1, "optB88-vdW": 0.09, "RPBE": 0.06, "range": "0.04 eV, of values near zero (0.03 eV without RPBE)"}, "reaction_energy_eV": {"rev-vdW-DF2": -0.41, "r²SCAN+rVV10": -0.52, "optB88-vdW": -0.39, "RPBE": -0.47, "range": "0.13 eV, 29% of their mean size (0.13 eV without RPBE)", "signs": "agree"}, "rates": {"about": "By transition-state theory, at kT/h over the highest in free energy of the top and the two sides, with no tunnelling, diffusion or count of equivalent paths. Where two fragments meet, a constant is per site, and is to be multiplied by both coverages. The adsorbate's atoms vibrate harmonically on a rigid slab, with imaginary modes and those under 50 cm⁻¹ raised to that, which understates the entropy of what is loosely bound.", "°C": [200, 300, 400], "forward": {"rev-vdW-DF2_zero_point_change_to_the_top_eV": -0.01, "rev-vdW-DF2_prefactor_over_the_top_at_300_°C_per_s": "3.6e+12", "log10_rate_constant_per_s": {"rev-vdW-DF2": [11.9, 12.0, 12.1], "r²SCAN+rVV10": [11.6, 11.8, 11.9], "optB88-vdW": [11.7, 11.9, 12.0], "RPBE": [12.0, 12.1, 12.2], "range": [0.4, 0.3, 0.3], "range_without_RPBE": [0.3, 0.2, 0.2]}}, "backward": {"rev-vdW-DF2_zero_point_change_to_the_top_eV": -0.02, "rev-vdW-DF2_prefactor_over_the_top_at_300_°C_per_s": "5.2e+12", "log10_rate_constant_per_s": {"rev-vdW-DF2": [7.8, 8.7, 9.3], "r²SCAN+rVV10": [6.3, 7.5, 8.3], "optB88-vdW": [7.9, 8.8, 9.4], "RPBE": [7.2, 8.2, 8.9], "range": [1.6, 1.3, 1.1], "range_without_RPBE": [1.6, 1.3, 1.1]}}}, "in_rev-vdW-DF2": {"apart": {"AlO*": "Al to 4 W; O to 3 W", "Al*": "Al to 4 W", "O*": "O to 3 W"}, "along_the_path": {"before": {"eV_against_the_top_on_the_structures_mesh": -0.07, "parting_Al1–O2_Å": 1.97, "bonded": "Al to 4 W; O to 3 W"}, "top": {"eV_against_the_top_on_the_structures_mesh": 0.0, "parting_Al1–O2_Å": 2.51, "bonded": "Al to 4 W; O to 3 W"}, "after": {"eV_against_the_top_on_the_structures_mesh": -0.01, "parting_Al1–O2_Å": 2.86, "bonded": "Al to 3 W; O to 3 W"}}, "at_the_top": {"bonds_to_the_slab_Å": {"Al1–W(s)": [2.6, 2.73, 2.88, 3.14], "O2–W(s)": [2.09, 2.11, 2.11]}, "bader_charge_e": -0.5, "bader_charges_e": {"Al1": 0.68, "O2": -1.19}, "work_function_eV": {"clean": 5.02, "with_it": 4.79}, "d_band_centre_of_the_bonded_atoms_when_clean_eV": 0.0, "largest_move_of_a_slab_atom_Å": 0.1, "wavenumbers_cm-1": "46i 174 236 261 315 464", "structure_Å": "Al1 0.00 0.00 2.07; O2 -2.36 -0.36 1.29; W(s) -2.02 1.33 0.07; W(s) -1.08 -1.36 -0.03; W(s) 0.72 1.38 0.00; W(s) 1.61 -1.27 0.05; W(s) -3.85 -1.23 0.07"}}, "run_times": ["a search for a fragment's poses with the learned potential PET-MAD (66 atoms): 64 s on 16 vCPUs (Intel Xeon).", "a search for a step's saddles with the learned potential PET-MAD (66 atoms): 217 s on 16 vCPUs (AMD EPYC).", "rev-vdW-DF2 search for a saddle and its ends in our DFT code, with the learned potential PET-MAD choosing the steps, 2 runs (66 atoms): 413 to 3,856 s each on 16 vCPUs (Intel Xeon).", "rev-vdW-DF2 relaxation of a slab in our DFT code (64 atoms): 78 s on 16 vCPUs (Intel Xeon).", "rev-vdW-DF2 single point on a slab in our DFT code, with a search for lower electronic states, 3 runs (64 to 66 atoms): 35 to 609 s each on 16 vCPUs (AMD EPYC, Intel Xeon).", "r²SCAN+rVV10 single point on a slab in our DFT code, with a search for lower electronic states, 2 runs (64 to 66 atoms): 149 to 196 s each on 16 vCPUs (AMD EPYC, Intel Xeon).", "optB88-vdW single point on a slab in our DFT code, with a search for lower electronic states, 2 runs (64 to 66 atoms): 55 to 75 s each on 16 vCPUs (AMD EPYC, Intel Xeon).", "RPBE single point on a slab in our DFT code, with a search for lower electronic states, 2 runs (64 to 66 atoms): 36 to 58 s each on 16 vCPUs (AMD EPYC, Intel Xeon).", "searches for saddles and their ends with a learned potential, and not DFT (66 atoms): 9 s on one shared H100.", "rev-vdW-DF2 force constants of an adsorbate by finite differences in our DFT code (66 atoms): 769 s on 16 vCPUs (Intel Xeon)."]}